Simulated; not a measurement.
{"formula": "Ag3BiS3", "space_group": "R3c", "property": "relaxed structure and formation energy", "method": {"name": "r²SCAN", "program": "dft", "known_error": "On compounds other than oxides and halides in our tests, it missed measured formation enthalpies by 0.06 eV per atom and volumes by 1.6% on average. Its competing phases and elements may have used any of our builds. Put on one zero, their energies agreed within 0.13 meV per atom in nine of ten, but about one magnetic run in fifty ended in another state."}, "notes": ["A learned potential took the relaxation's first steps, and DFT finished it. No distortion of lower symmetry was looked for, except any that an order of spins or orbitals brings, so the crystal may be unstable against one.", "The values with spin–orbit coupling rest on a further run, with no atom moved. All the others leave it out. In our tests on four compounds of Pb, formation energies lay 0.12 eV per atom below measured enthalpies on average without the coupling, and 0.03 below with it.", "The hull is built from a list of measured and predicted phases of these elements, in the same method. Most of those were relaxed by a learned potential and then loosely by DFT, which in a few left the potential's cell as it was.", "In our tests the cohesive energies of 22 transition metals missed by 0.4 eV per atom on average, and a compound carries its elements' errors in proportion.", "Without spin–orbit coupling, which lowers free atoms of Tl, Pb, Bi and Po, the cohesive energy is too high.", "The formation energy is relative to fcc Ag, rhombohedral Bi and orthorhombic S₈.", "r²SCAN puts Cu's and Ag's filled d levels too high, so such a compound's gap is typically 0.6 to 1.1 eV too narrow, and can close.", "With spin–orbit coupling a gap in r²SCAN is usually too narrow, so it needn't be nearer the real one than the gap without."], "structure": {"cell": {"a": 11.275, "c": 8.705}, "sites": [["Ag", "18b", 0.0344, 0.3006, 0], ["Bi", "6a", 0, 0, 0.3194], ["S", "18b", 0.2132, 0.4414, 0.3288]], "relaxed_in": "r²SCAN", "before_relaxation": {"source": "a guess, made by putting other elements into another crystal's structure, and relaxing or resizing it with learned potentials", "space_group": "R3c", "cell": {"a": 10.99, "c": 9.275}, "sites": [["Ag", "18b", 0.0367, 0.2907, 0], ["Bi", "6a", 0, 0, 0.3138], ["S", "18b", 0.2115, 0.4368, 0.3321]]}}, "values": {"formation_energy_eV_per_atom": -0.22, "energy_above_hull_meV_per_atom": 16, "cohesive_energy_eV_per_atom": 3.04, "band_gap_eV": 1.12, "gap_is_direct": false, "least_direct_gap_eV": 1.66, "density_g_per_cm3": 6.54, "volume_Å3_per_atom": 22.82, "magnetic_order": "none", "formation_energy_with_spin_orbit_eV_per_atom": -0.185, "band_gap_with_spin_orbit_eV": 0.79, "least_direct_gap_with_spin_orbit_eV": 1.18, "dimensions_of_bonding": 3, "is_polar": true, "nearest_neighbours_Å": {"Ag–S": 2.46, "Bi–S": 2.59}, "neighbours": {"Ag": "3 S (2 at 2.46 and 1 at 2.74 Å) and 2 Ag at 3.12 Å [AgS₃, flat, with angles of 99, 102 and 158°]", "Bi": "3 S at 2.59 Å [BiS₃ trigonal pyramid]", "S": "3 Ag (2 at 2.46 and 1 at 2.74 Å) and 1 Bi at 2.59 Å"}, "shortest_distances_of_other_pairs_Å": {"Ag–Bi": 3.58}, "lowest_mixture_of_other_formulas": [{"formula": "AgBiS2", "space_group": "P3_121", "share_of_atoms": 0.571, "formation_energy_eV_per_atom": -0.32, "structure_is_from": "our own calculations"}, {"formula": "Ag2S", "space_group": "Cmcm", "share_of_atoms": 0.429, "formation_energy_eV_per_atom": -0.125, "structure_is_from": "the Materials Project"}], "energy_above_that_mixture_meV_per_atom": 16}, "notes_on_the_results": {"notes": ["Through its 3 S, Ag shares corners with 6 Ag (Ag–S–Ag 79 to 128°) and 3 Bi. Through its 3 S, Bi shares corners with 9 Ag.", "Another structure of this formula, one built by analogy with a form of Ag₃SbS₃, in space group P2_1/c, lies 11 meV per atom below the crystal. That structure has a formation energy of −0.232 eV per atom and 22.4 Å³ per atom, and is listed with 28 atoms in its primitive cell. On its own mesh of k-points, that structure's gap is 1.4 eV in r²SCAN.", "No moments survive from a start with parallel spins.", "The band gap is indirect, from Γ to the zone-boundary point k = (0.5, 0.5, 0). The least direct gap lies at a point near k = (0.27, 0.01, 0.06). Here k is in the reciprocal axes of the conventional cell."]}, "run_times": {"relaxation_and_ground_state": ["The learned potential PET-MAD, first guess at the structure, which DFT may not use (14 atoms): 12 s on 4 vCPUs (AMD EPYC).", "r²SCAN single point, 3 runs (14 atoms): from 7 s (3×3×3 k-mesh) to 22 s (28 k-points, spin-polarised) on 4 vCPUs (AMD EPYC), summing to 50 s.", "r²SCAN relaxation (14 atoms, 28 k-points, 7 steps): 22 s on 4 vCPUs (AMD EPYC).", "r²SCAN single point with band energies, 4 runs (14 atoms, 28 k-points): from 15 s (bands at 15 k-points) to 27 s (bands at 40 k-points) on 4 vCPUs (AMD EPYC), summing to 76 s.", "r²SCAN+SOC single point with band energies, 2 runs (14 atoms, 3×3×3 k-mesh): 15 s (bands at 11 k-points) and 17 s (with a search for the band edges over many further k-points) on 16 vCPUs (AMD EPYC).", "Together these used 19 vCPU-minutes."]}}